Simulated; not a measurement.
{"formula": "CaV2Ru3", "space_group": "P4/mmm", "property": "relaxed structure and formation energy", "method": {"name": "r²SCAN", "program": "dft", "known_error": "On alloys and other crystals with few anions or none in our tests, it missed measured formation enthalpies by 0.05 eV per atom and volumes by 1.5% on average. Its competing phases and elements may have used any of our builds. Put on one zero, their energies agreed within 0.13 meV per atom in nine of ten, but about one magnetic run in fifty ended in another state."}, "notes": ["The hull is built from a list of measured and predicted phases of these elements, in the same method. Most of those were relaxed by a learned potential and then loosely by DFT, which in a few left the potential's cell as it was.", "In our tests the cohesive energies of 22 transition metals missed by 0.4 eV per atom on average, and a compound carries its elements' errors in proportion.", "The states at the Fermi level are averaged over about 0.1 eV.", "A label such as Ru1 counts that element's sites, in the structure's order.", "Our list of phases has no other structure of this formula, so none was compared."], "values": {"formation_energy_eV_per_atom": -0.177, "energy_above_hull_meV_per_atom": 71, "cohesive_energy_eV_per_atom": 5.23, "band_gap_eV": 0.0, "states_at_fermi_level_per_eV_per_atom": 0.64, "unenhanced_sommerfeld_coefficient_mJ_per_K2_per_mol_of_atoms": 1.5, "density_g_per_cm3": 7.99, "volume_Å3_per_atom": 15.42, "magnetic_order": "none", "dimensions_of_bonding": 3, "is_polar": false, "nearest_neighbours_Å": {"V–Ru": 2.49, "Ca–Ca": 3.02}, "neighbours": {"Ca": "4 Ca at 3.02 Å and 8 Ru at 3.08 Å", "V": "8 Ru (4 at 2.49 and 4 at 2.65 Å) and 5 V (4 at 3.02 and 1 at 3.13 Å)", "Ru1": "8 V at 2.65 Å and 6 Ru (2 at 2.85 and 4 at 3.02 Å)", "Ru2": "4 V at 2.49 Å, 5 Ru (1 at 2.85 and 4 at 3.02 Å) and 4 Ca at 3.08 Å"}, "shortest_distances_of_other_pairs_Å": {"Ca–V": 3.49}, "lowest_mixture_of_other_formulas": [{"formula": "V3Ru5", "space_group": "Pbam", "share_of_atoms": 0.75, "formation_energy_eV_per_atom": -0.29, "structure_is_by_analogy": true}, {"formula": "Ca", "share_of_atoms": 0.167}, {"formula": "V5Ru3", "space_group": "Cmmm", "share_of_atoms": 0.083, "formation_energy_eV_per_atom": -0.367, "structure_is_from": "Alexandria"}], "energy_above_that_mixture_meV_per_atom": 71}, "structure": {"cell": {"a": 3.023, "c": 10.121}, "sites": [["Ca", "1a", 0, 0, 0], ["V", "2g", 0, 0, 0.3452], ["Ru", "1d", 0.5, 0.5, 0.5], ["Ru", "2h", 0.5, 0.5, 0.2189]], "relaxed_in": "r²SCAN", "before_relaxation": {"source": "a guess, made by putting other elements into a known structure and scaling its cell", "space_group": "P4/mmm", "cell": {"a": 3.113, "c": 9.649}, "sites": [["Ca", "1a", 0, 0, 0], ["V", "2g", 0, 0, 0.3318], ["Ru", "1d", 0.5, 0.5, 0.5], ["Ru", "2h", 0.5, 0.5, 0.1898]]}}, "notes_on_the_results": {"notes": ["DFT reaches this structure both by itself and after a learned potential has taken the relaxation's first steps. No distortion of lower symmetry was looked for, except any that an order of spins or orbitals brings, so the crystal may be unstable against one.", "The formation energy is relative to fcc Ca, bcc V and hcp Ru.", "No lower state came from starting with parallel or opposed spins. The relaxation ended with a net 0.11 μB in its cell of 6 atoms, which counts as only a trace, so the final run had no spin."]}, "run_times": {"relaxation_and_ground_state": ["The learned potential PET-OMat, first guess at the structure, which DFT may not use (6 atoms): 9 s on 4 vCPUs (AMD EPYC).", "r²SCAN single point, 25 runs: from 6 s (6 atoms, 384 k-points, light settings) to 38 s (12 atoms, 192 k-points, spin-polarised, light settings) on 4 vCPUs (AMD EPYC), summing to 7.2 min.", "r²SCAN relaxation, 4 runs (6 atoms): from 8 s (972 k-points, 4 steps) to 13 s (392 k-points, spin-polarised, 5 steps) on 16 vCPUs (AMD EPYC), summing to 46 s.", "r²SCAN relaxation, 2 runs (6 atoms, 144 k-points, spin-polarised, 9 steps): 29 to 31 s each on 4 vCPUs (AMD EPYC).", "r²SCAN single point with band energies (6 atoms, 486 k-points, bands at 234 k-points): 20 s on 4 vCPUs (AMD EPYC).", "Together these used 47 vCPU-minutes."]}}